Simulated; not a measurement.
{"film": "amorphous Ga₂O₃", "guest": "Rb", "charge": "+1", "method": "Plane-wave PAW DFT in our DFT code, at Γ, in fixed periodic cells with one added atom of the guest. Many starts were proposed by a learned potential, and r²SCAN found every structure here, with a cutoff of 330 eV, coarse grids and a held total spin. Energies are single points at those structures, with a free spin and the program's search for lower electronic states, in r²SCAN, r²SCAN+rVV10 and PBEsol at 570 eV, and in HSE06 and DD-PBE0 at 510 eV. (The cutoffs are smooth, and the program's warnings quote their upper ends, 10% higher.) Another method may prefer another site, spin or path than r²SCAN's. DD-PBE0 is PBE0 with 1/ε∞ of exact exchange, here 0.29. A full shell with a wide gap was tested for a magnetic state only in r²SCAN. There is no spin–orbit coupling, and no thermal or zero-point term. A cell's highest filled and lowest empty Kohn–Sham levels are given where they lie at the guest, shifted for its images, which can put them outside the gap.", "cells": "The film is modelled by 6 periodic cells, with no surface, which were chosen from 8 for a low energy and a wide gap. First the learned potential PET-MAD-S 1.6 quenched them from the melt at a median rate of about 50 K/ps, with springs to keep hot anions from pairing. r²SCAN, in an earlier build of our DFT code, then aged each by keeping whichever of over 100 local disturbances lowered it, and r²SCAN+rVV10 relaxed it to zero stress. This record uses 2 of them.", "check_against_measurements": "This film and charge haven't been checked. In the method's main check, which it missed, singly charged ions' barriers in SiO₂ and As₂Se₃ were about a quarter too low. Six looser comparisons were from 56% too low to 31% too high, and four disputed or doubtful measurements were missed by factors of 2 to 9.", "known_errors": "Cells' barriers scatter by a median 21% of their mean. A missed chain leaves a barrier too high, and a missed site too low. Searched twice as hard from another seed, 11 barriers under 2.8 eV moved by a mean of 7% (37% at worst). Higher ones are usually too high: 11 moved by a mean of 12% (39% at worst), mostly downwards. The RPA, at r²SCAN's structures, differed from 113 full shells' barriers by a mean of 4%, and VASP's r²SCAN from 14 barriers by 1%. In cells four times as large, 9 barriers at charge +1 moved by a mean of 1.4%, and 3 other saddles weren't found again. Real films have rarer and deeper traps, and other defects, than a few small cells do.", "film_alone": {"atoms_in_a_cell": {"Ga": 42, "O": 63}, "density_g_per_cm3": 5.33, "r²SCAN_permittivity_at_Γ_as_a_median_of_three_cells": {"static": 11.27, "optical": 3.47}, "gap_at_Γ_eV": {"r²SCAN": 2.6, "r²SCAN+rVV10": 2.55, "PBEsol": 1.95, "HSE06": 3.78, "DD-PBE0": 4.93}}, "definitions": "A cell's barrier is the highest top on the lowest chain of hops found that takes the guest from its lowest site to a site at least 10 Å away, and counts from the lowest site. The search, in r²SCAN, pulled the guest from the low sites in many directions, ran elastic bands between some of them, converged the saddles that mattered, and relaxed to both sides of each. The other methods were run only at the first site and r²SCAN's one or two highest tops, so they can miss their own highest. It's that atom's own barrier, with no field and no other defect. The charge is the whole cell's, and the barrier has no correction for its images. The film's strain energy is that of its atoms as they stand, with the guest taken away, over the untouched film. Its lasting change compares the last site with the first, each emptied and relaxed. Two of the film's atoms count as bonded up to 0.33 Å over their covalent radii's sum, unless both are Si, Ge, B or P and they share two or more N, O or C neighbours. A bond is listed as broken or made only if their distance also changes by over 0.5 Å, and a metal's contacts with metals, Si or Ge aren't listed.", "this_charge's_mean_energy_over_the_stablest_at_mid-gap_eV": {"r²SCAN": 0.0, "HSE06": 0.0}, "mean_barrier_eV": {"r²SCAN": 4.51, "r²SCAN+rVV10": 4.51, "PBEsol": 4.15, "HSE06": 4.5, "DD-PBE0": 4.51}, "methods_spread_percent_of_r²SCAN's": 8, "methods_agree_on_the_cells'_order": true, "rates": {"about": "log₁₀ of the rate a second of such a move, from each method's mean barrier, with an assumed prefactor of 10¹³ a second, no field, and the film and the charge unchanged. An error of 0.2 eV is 1.5 powers of ten at 400 °C.", "100 °C": {"r²SCAN": -47.9, "r²SCAN+rVV10": -47.9, "PBEsol": -43.1, "HSE06": -47.8, "DD-PBE0": -47.9, "r²SCAN's_slowest_and_fastest_cells": [-58.5, -37.4]}, "400 °C": {"r²SCAN": -20.8, "r²SCAN+rVV10": -20.8, "PBEsol": -18.1, "HSE06": -20.7, "DD-PBE0": -20.8, "r²SCAN's_slowest_and_fastest_cells": [-26.6, -15.0]}}, "by_cell": {"cell 1": {"search": "5 paths that a learned potential proposed, 210 pulls and 7 bands met 61 sites and 27 converged saddles, in 8,697 force calls, of which the last 4,859 gained little or nothing.", "barrier_eV": {"r²SCAN": 5.29, "r²SCAN+rVV10": 5.29, "PBEsol": 4.97, "HSE06": 5.23, "DD-PBE0": 5.21}, "r²SCAN": {"lowest_site": {"film's_bonds_changed": "none", "neighbours_Å": "O 2.71, O 2.75, O 2.81, O 2.91, O 2.92, O 2.99, O 3.14, O 3.20", "guest's_Bader_charge_e": 0.85, "cell's_moment_μB": 0, "film's_strain_energy_eV": 0.4, "atoms_within_3.6_Å_of_the_guest_xyz": "O -2.41 -0.43 -1.17; O 1.66 -2.18 0.18; O 0.76 -1.34 -2.36; O 0.90 2.41 1.36; O 2.00 -0.05 2.13; O 1.16 2.25 -1.60; O -2.40 1.30 1.55; O -0.74 0.41 3.09; Ga 2.37 -1.70 -1.47; Ga -3.20 0.78 -0.09; Ga -0.73 2.21 2.37; Ga 0.70 -0.61 3.30; Ga -2.91 -2.04 -0.48"}, "highest_top": {"distance_from_the_lowest_site_Å": 11.2, "film's_bonds_changed_since_then": {"broken": {"Ga–O": 6}, "made": {"Ga–O": 4}}, "neighbours_Å": "O 2.62, O 2.71, O 2.75, O 2.82, O 2.86, Ga 2.93, O 3.23, O 3.30", "guest's_Bader_charge_e": 0.84, "cell's_moment_μB": 0, "highest_filled_level": {"over_the_film's_valence_edge_eV": 0.3, "share_on_the_guest": 0.0}, "film's_strain_energy_eV": 5.12, "atoms_within_3.6_Å_of_the_guest_xyz": "O -1.44 -0.70 -2.07; O 1.59 1.98 -0.94; O -0.47 0.16 2.70; O 0.90 -2.52 0.88; O -0.93 2.14 -1.65; Ga -0.19 -1.68 2.39; Ga -0.67 0.80 -2.77; Ga 1.27 0.64 2.69; O -2.88 0.62 1.33; O 2.67 1.01 1.61; O 0.73 -2.44 -2.10; Ga 0.13 3.32 -0.62; O 1.08 0.31 -3.25; O -1.86 -2.23 1.85; O 3.14 -1.13 -1.31; O 0.89 3.29 1.12"}, "hops": [{"top_eV": 2.63, "neighbours_at_the_top_Å": "O 2.32, O 2.60, O 2.68, O 2.78, O 2.85, O 3.07, O 3.33", "next_site_eV": 0.86, "neighbours_there_Å": "O 2.51, O 2.69, O 2.71, O 2.81, O 2.85, O 3.08, O 3.15, O 3.27", "guest_moves_Å": 5.6, "film's_largest_move_Å": 0.8, "lesser_sites_passed": 3}, {"top_eV": 5.29, "neighbours_at_the_top_Å": "O 2.62, O 2.71, O 2.75, O 2.82, O 2.86, Ga 2.93, O 3.23, O 3.30", "next_site_eV": 4.43, "neighbours_there_Å": "O 2.58, O 2.63, O 2.69, O 2.79, O 2.88, Ga 3.04, O 3.21", "guest_moves_Å": 6.4, "film's_largest_move_Å": 2.7, "lesser_sites_passed": 6}], "film's_bonds_changed_at_the_end": {"broken": {"Ga–O": 6}, "made": {"Ga–O": 6}}, "lasting_change_in_the_film_eV": 3.66}}, "cell 2": {"search": "5 paths that a learned potential proposed, 205 pulls and 12 bands met 85 sites and 26 converged saddles, in 9,193 force calls, of which the last 5,004 gained little or nothing.", "barrier_eV": {"r²SCAN+rVV10": 3.72, "PBEsol": 3.33, "HSE06": 3.77, "DD-PBE0": 3.8}, "r²SCAN": {"lowest_site": {"film's_bonds_changed": "none", "neighbours_Å": "O 2.52, O 2.69, O 2.76, O 2.82, O 2.87, O 2.91, O 2.94, Ga 3.05, O 3.23, O 3.43", "guest's_Bader_charge_e": 0.83, "cell's_moment_μB": 0, "film's_strain_energy_eV": 0.58, "atoms_within_3.6_Å_of_the_guest_xyz": "O 2.43 0.60 0.28; O -1.54 1.52 1.60; O -0.31 0.42 -2.71; O 0.20 -2.81 -0.07; O -1.98 -1.51 1.43; O -0.09 2.78 -0.85; O 0.76 -1.65 2.30; Ga -1.66 -2.56 -0.04; O 2.02 -1.44 -2.08; O -2.52 -1.61 -1.32; Ga -1.07 3.05 0.65; Ga -0.85 2.20 -2.35; Ga -2.85 0.13 1.81; Ga -2.13 -0.33 -2.61; O 0.90 2.75 1.85; Ga 2.50 2.28 1.04; Ga -0.45 1.51 3.18"}, "highest_top": {"distance_from_the_lowest_site_Å": 6.6, "film's_bonds_changed_since_then": {"broken": {"Ga–O": 1}, "made": {"Ga–O": 3}}, "neighbours_Å": "O 2.42, O 2.45, O 2.54, O 2.62, Ga 2.72, Ga 2.78, O 2.97, O 3.02, O 3.10, O 3.20", "guest's_Bader_charge_e": 0.8, "cell's_moment_μB": 0, "film's_strain_energy_eV": 2.43, "atoms_within_3.6_Å_of_the_guest_xyz": "O -1.92 -1.45 -0.24; O 1.50 1.75 -0.85; O -0.85 0.09 2.40; O 2.44 -0.88 0.40; Ga 2.51 0.94 0.47; Ga -2.35 -0.43 1.41; Ga -0.74 -2.26 -1.61; O 0.90 -2.64 -1.01; Ga 0.79 1.44 -2.53; O -1.06 1.07 -2.62; O 1.79 1.27 2.11; O 0.91 -0.39 -2.94; O -0.30 2.96 1.19; Ga 0.12 1.92 2.72; Ga 0.78 3.42 -0.27; Ga 2.67 -2.05 -1.13"}, "hops": [{"top_eV": 2.59, "neighbours_at_the_top_Å": "O 2.44, O 2.45, O 2.46, O 2.78, O 2.97, O 3.01, O 3.39, O 3.43", "next_site_eV": 1.54, "neighbours_there_Å": "O 2.53, O 2.55, O 2.61, O 2.67, O 2.67, O 2.79, Ga 2.83, O 3.06", "guest_moves_Å": 5.0, "film's_largest_move_Å": 0.4, "lesser_sites_passed": 1}, {"neighbours_at_the_top_Å": "O 2.42, O 2.45, O 2.54, O 2.62, Ga 2.72, Ga 2.78, O 2.97, O 3.02, O 3.10, O 3.20", "next_site_eV": 1.38, "neighbours_there_Å": "O 2.65, O 2.68, O 2.70, O 2.84, Ga 2.86, O 2.87, Ga 2.88, O 2.96, O 3.10, O 3.12, O 3.39", "guest_moves_Å": 3.9, "film's_largest_move_Å": 1.4}, {"top_eV": 2.27, "neighbours_at_the_top_Å": "O 2.58, O 2.62, O 2.77, O 2.78, O 2.85, O 2.94, O 3.01, O 3.11, O 3.19", "next_site_eV": 1.45, "neighbours_there_Å": "O 2.63, O 2.80, O 2.81, O 2.83, O 2.92, O 2.96, Ga 3.05, O 3.06, O 3.12, O 3.26", "guest_moves_Å": 2.9, "film's_largest_move_Å": 2.0, "lesser_sites_passed": 2}, {"top_eV": 1.7, "neighbours_at_the_top_Å": "O 2.60, O 2.75, O 2.76, O 2.83, O 2.93, O 2.94, O 3.07, O 3.19, O 3.27, O 3.33", "next_site_eV": 0.71, "neighbours_there_Å": "O 2.58, O 2.71, O 2.78, O 2.87, O 2.89, O 2.92, O 3.00, O 3.25, O 3.27, O 3.38", "guest_moves_Å": 0.3, "film's_largest_move_Å": 1.6, "lesser_sites_passed": 2}, {"top_eV": 1.59, "neighbours_at_the_top_Å": "O 2.55, O 2.67, O 2.77, O 2.85, O 2.85, O 2.93, O 3.31, O 3.34, O 3.34, O 3.37", "next_site_eV": 1.22, "neighbours_there_Å": "O 2.58, O 2.66, O 2.81, O 2.81, O 2.91, O 2.95, O 3.17, O 3.38, O 3.39", "guest_moves_Å": 0.1, "film's_largest_move_Å": 1.6}, {"top_eV": 2.11, "neighbours_at_the_top_Å": "O 2.54, O 2.61, O 2.69, O 2.75, O 2.79, O 2.93, Ga 3.03, O 3.12, O 3.27", "next_site_eV": 0.92, "neighbours_there_Å": "O 2.62, O 2.74, O 2.80, O 2.82, O 2.84, O 2.86, Ga 3.00, Ga 3.05, O 3.13, O 3.32", "guest_moves_Å": 3.5, "film's_largest_move_Å": 0.5}], "film's_bonds_changed_at_the_end": {"broken": {"Ga–O": 12}, "made": {"Ga–O": 15}}, "lasting_change_in_the_film_eV": 0.54}}}, "doubts": ["Some of these results are doubtful; see the notes after them."], "notes_on_the_results": {"doubts": ["In cell 1 the guest leaves the film damaged, so a lower way probably exists, which may be a collective one."]}, "run_times": ["further relaxations at one charge, in r²SCAN at the searches' cutoff, in our DFT code, 2 runs (106 atoms): 47 to 49 s each on one H100.", "a stretch of the search for hops, in r²SCAN at the searches' cutoff, in our DFT code, 4 runs (106 atoms): 266 to 484 s each on one H100.", "searches for saddles and their ends with a learned potential, and not DFT, 4 runs (106 atoms): 588 to 767 s each on one shared H100.", "saddles from proposed paths, in r²SCAN at the searches' cutoff, in our DFT code, 2 runs (106 atoms): 100 to 110 s each on one H100.", "single points in r²SCAN, with the search for lower states, in our DFT code, 7 runs (105 to 106 atoms): 62 to 296 s each on 8 vCPUs (AMD EPYC 9755).", "single points in r²SCAN, then r²SCAN+rVV10, then PBEsol, with the search for lower states, in our DFT code, 4 runs (106 atoms): 61 to 88 s each on 8 vCPUs (AMD EPYC 9755).", "single points in HSE06, then DD-PBE0, with the search for lower states, in our DFT code, 4 runs (106 atoms): 15 to 24 s each on one H100.", "relaxations of the film with the guest taken out, in r²SCAN at the searches' cutoff, in our DFT code, 2 runs (105 atoms): 141 to 263 s each on 4 vCPUs (AMD EPYC 9755).", "bands that could complete a lower chain, in r²SCAN at the searches' cutoff, in our DFT code (106 atoms): 28 s on one H100."]}